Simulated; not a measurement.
{"formula": "HfPdIn5", "space_group": "P4/mmm", "property": "optical response and colour of a metal", "method": {"name": "r²SCAN", "program": "dft", "known_error": "In our tests on 21 metals, its reflectance near 633 nm missed the measured one by 4 percentage points in the median, but by 19 to 28 in copper, TiN and AuAl₂, and in an earlier test by 38 in VN."}, "notes": ["The spectrum is that of independent particles, without local fields or spin–orbit coupling. The free electrons' damping isn't calculated, but taken as 0.1 eV. The transitions between bands are smeared by 0.1 eV, and their lifetimes, which would smooth peaks and dips, are left out.", "A reflectance is a flat surface's at normal incidence, and the colour is that of its mirror reflection in daylight. They and ε are means over polarisations. The film is free-standing and has that mean ε, and the sunlight is AM1.5G. The sphere is far smaller than the wavelength, and a value for a range is a mean over photon energy. The dip is the lowest clear local minimum from 390 to 750 nm, and its place is only rough.", "The lowest plasmon is taken as the first energy at which ε₁ rises through zero with an ε₂ under 2, or under 5 if that zero is sharp. The strongest peak of energy loss can lie far higher. Over 8 eV ε₁ often grazes zero, so the plasmon can be many eV wide, and another zero could have counted. Its energy hasn't been tested against measurement."], "values": {"unscreened_plasma_energy_of_free_electrons_eV": 4.97, "least_unscreened_plasma_energy_over_polarisations_eV": 3.81, "polarisation_of_plasmon_and_onset": "across c", "lowest_plasmon_eV": 12.02, "interband_onset_eV": null, "reflectance_percent": {"450 nm": 60, "550 nm": 59, "633 nm": 60, "650 nm": 61}, "permittivity_at_633_nm": {"ε1": -3.6, "ε2": 25}, "dip_in_reflectance": {"wavelength_nm": 570, "reflectance_percent": 59}, "interband_ε2": {"0.5 eV": 79, "0.75 eV": 46, "1 eV": 33, "1.25 eV": 27, "1.5 eV": 26, "2 eV": 24, "3 eV": 16, "5 eV": 6.0}, "plasmonic_quality_−ε1/ε2_at_633_nm": 0.14, "colour_CIELAB": {"L*": 82, "a*": -1, "b*": 0, "C*": 1}, "sunlight_absorbed_by_an_opaque_piece_percent": 35, "daylight_through_a_10_nm_film_percent": 17, "width_of_hyperbolic_range_eV": 0.0, "absorption_of_a_small_sphere_in_water_um2_per_um3": {"400 to 700 nm": 13, "700 to 1350 nm": 4.4}, "mean_interband_ε2_from_800_to_2500_nm": 39}, "structure": {"cell": {"a": 4.653, "c": 7.142}, "sites": [["Hf", "1a", 0, 0, 0], ["Pd", "1b", 0, 0, 0.5], ["In", "1c", 0.5, 0.5, 0], ["In", "4i", 0, 0.5, 0.2876]], "relaxed_in": "r²SCAN", "starting_structure": "a calculated one from the Alexandria database"}, "ground_state": {"method": "r²SCAN", "program": "dft", "energy_above_hull_meV_per_atom": 89, "magnetic_order": "none"}, "notes_on_the_results": {"notes": ["The free electrons' plasma energy is 4.97 eV (5.5 across c and 3.8 along c). The plasmon is given for light polarised across c, where the crystal conducts best. With the transitions between bands, the lowest plasmon lies at 12.02 eV, where that polarisation's ε₁ rises through zero and ε₂, with the free electrons' part, is 0.45.", "For light polarised across c, the ε₂ of the transitions between bands is already over 1 at 0.3 eV, the lowest energy that is looked at, so no onset is given. A clear window, in which it stays under 1 just above the plasmon, is looked for only where the plasmon lies under 5 eV.", "The absorption of a small sphere of it in water has no strong, clear peak between 0.5 and 5 eV, but rises to 80 μm² per μm³ by 5 eV. The sphere's plasmon needs ε₁ near −3.5 and a small ε₂.", "From 0.88 eV to 1.91 eV, ε₁ is negative for one polarisation and positive for another. But to count as hyperbolic it has to be larger in size than ε₂ in both, and no such range is 0.05 eV wide. Within that stretch it comes nearest at 1.20 eV, where ε is −22 + 27i across c and 16 + 33i along c."]}, "run_times": {"this_property": ["r²SCAN single point with independent-particle optics (7 atoms, 384 k-points, 192-point k-mesh for the optics, 111 bands, k·p interpolation between the k-points): 86 s on 4 vCPUs (Intel Xeon)."]}}